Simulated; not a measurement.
{"formula": "MgCrV(PO4)2F2", "space_group": "P1", "property": "orbital make-up of the electronic states", "method": {"name": "r²SCAN+U (U = 1 eV on Cr and 1 eV on V), with Löwdin's projections of the states", "program": "our DFT code", "known_error": "In our tests on eleven compounds of Cr to Ni, VASP's U, which acts on other orbitals than our DFT code's, gave the d states 1 to 9 points more of the valence edge, in one made the lowest empty state another band's, and moved the d states' centre up by up to 0.4 eV and the anion's p down by up to 0.6 in the five where those were compared, while another choice of orbitals often changes a share by 10 to 60% of itself."}, "notes": ["Our DFT code projects the states on free atoms' orbitals, made orthogonal by Löwdin's method, and our own script averages over energy, so counts and shares are approximate.", "A shell's centre is the mean energy of the middle 80% of its filled states, over all its element's atoms, and its marks are the means around their 10% and 90% points. Its count includes its share of the bonds, so a formally empty shell has one too.", "What a shell has below the lowest energy that is counted, as in the 2s bands of N, O and F, is left out, so its count can be short.", "Energies are from the valence-band top, and states are counted down to −12 eV. A shell may have gaps between its marks, so its centre is a mean and needn't be a level. Weight in a distant band can pull a mark far out, and the centre too.", "The U lowers the filled states of the shell that it acts on and raises the empty ones, so these figures depend on its size.", "The shares of the highest filled and the lowest empty state are means over any states that are degenerate with them. Those within 0.3 eV can differ, since a flatter band nearby can outweigh that state.", "The rest of the states lies in shells that aren't named, such as most elements' outer s, or in no orbital, as between the atoms. Most metals' empty p shells aren't projected on, so their neighbours' counts and shares take in part of that weight.", "The remaining notes are on the crystal's structure and ground state.", "In our tests on oxides, the gap in r²SCAN with a U missed measured ones by 0.5 eV on average, and was about as often too wide as too narrow.", "r²SCAN+U can choose the wrong magnetic order, or give one to a crystal that really has none."], "caution": "The crystal's structure or ground state is in some doubt; see the notes after the results.", "values": {"filled_shells": {"Cr 3d": {"electrons_per_atom": 4.0, "centre_eV": -3.01, "lower_mark_eV": -6.8, "upper_mark_eV": -0.9}, "V 3d": {"electrons_per_atom": 3.0, "centre_eV": -2.32, "lower_mark_eV": -7.0, "upper_mark_eV": 0.0}, "P 3p": {"electrons_per_atom": 1.0, "centre_eV": -6.56, "lower_mark_eV": -7.6, "upper_mark_eV": -3.6}, "O 2p": {"electrons_per_atom": 5.1, "centre_eV": -4.34, "lower_mark_eV": -7.8, "upper_mark_eV": -2.0}, "F 2p": {"electrons_per_atom": 5.6, "centre_eV": -5.6, "lower_mark_eV": -7.1, "upper_mark_eV": -3.7}}, "shares_within_0.3_eV_of_the_valence_band_top_percent": {"V 3d": 69, "O 2p": 19, "F 2p": 6, "Cr 3d": 3, "P 3p": 1, "the rest": 2}, "shares_within_0.3_eV_of_the_conduction_band_bottom_percent": {"V 3d": 82, "O 2p": 12, "Cr 3d": 2, "P 3p": 1, "the rest": 2}, "shares_of_the_highest_filled_state_percent": {"V 3d": 64, "O 2p": 20, "Cr 3d": 7, "F 2p": 6, "the rest": 3}, "shares_of_the_lowest_empty_state_percent": {"V 3d": 85, "O 2p": 8, "Cr 3d": 2, "P 3p": 2, "the rest": 3}, "other_spins_edge_below_the_valence_band_top_eV": 1.39, "other_spins_edge_above_the_conduction_band_bottom_eV": 1.29, "top_and_bottom_have_opposite_spins": false}, "structure": {"cell": {"a": 5.166, "b": 5.325, "c": 7.233, "alpha": 107.34, "beta": 108.83, "gamma": 97.82}, "sites": [["Mg", "1a", 0, 0, 0], ["Cr", "1a", 0.2669, 0.6081, 0.6738], ["V", "1a", 0.2713, 0.6195, 0.1935], ["P", "1a", 0.5801, 0.2586, 0.9411], ["P", "1a", 0.9351, 0.9739, 0.422], ["O", "1a", 0.0242, 0.8369, 0.5816], ["O", "1a", 0.1062, 0.9259, 0.2744], ["O", "1a", 0.3585, 0.2667, 0.0442], ["O", "1a", 0.5359, 0.4222, 0.8007], ["O", "1a", 0.5786, 0.9569, 0.8346], ["O", "1a", 0.6272, 0.8459, 0.2657], ["O", "1a", 0.8893, 0.3612, 0.1059], ["O", "1a", 0.9704, 0.2751, 0.5273], ["F", "1a", 0.141, 0.6836, 0.9134], ["F", "1a", 0.3952, 0.548, 0.4525]], "relaxed_in": "r²SCAN+U (U = 1 eV on Cr and 1 eV on V)", "starting_structure": "a calculated one from the Materials Project"}, "ground_state": {"method": "r²SCAN+U", "program": "our DFT code", "energy_above_hull_meV_per_atom": 42, "magnetic_order": "ferromagnetic", "kind_of_order_is_decided_in_this_method": false}, "notes_on_the_results": {"notes": ["The remaining notes are on the crystal's structure and ground state.", "The magnetic order is undecided, since the lowest states are too close to rank with confidence.", "The gap depends on the order: in r²SCAN+U and on the same k-points, another state, with opposed spins and no net moment, has a gap that is 0.06 eV wider.", "The electrons with a U may settle in several states, and this is the lowest that a search found in this cell."]}, "run_times": {"this_property": ["Our DFT code, r²SCAN+U single point with density of states (15 atoms, 120 k-points, 1,188-point k-mesh for the density of states, spin-polarised): 2.1 min on 16 vCPUs (AMD EPYC)."]}}